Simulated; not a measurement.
{"material": "La₀.₅Y₀.₅ScO₃/CaSnO₃ on CaSnO₃(001)", "family": "junctions of perovskite oxides", "design": {"substrate": "CaSnO3", "face": "001", "first": "La0.5Y0.5ScO3", "second": "CaSnO3"}, "junction": "La₀.₅Y₀.₅ScO₃/CaSnO₃ on CaSnO₃(001)", "structure": "perovskite", "substrate": "CaSnO₃", "face": "(001)", "method": {"program": "dft", "version": "0.2.0 for most permittivities and relaxations of superlattices", "settings": "PAW at 520 eV. Each layer is relaxed in r²SCAN as a strained bulk crystal. Its band edges are those of a dielectric-dependent hybrid, which is PBE0 with its share of exact exchange set once to the inverse of the layer's electronic permittivity in r²SCAN. r²SCAN adds the shifts from a finer k-mesh and from spin–orbit coupling. The potentials at the atoms of an r²SCAN superlattice line up the two layers, whose middles are held while the interfaces relax, and the barriers are the mean of its two interfaces'."}, "check_against_measurements": {"summary": "The barrier for holes was compared with five measured junctions (Schafranek et al., 2011; Treske et al., 2015; Baniecki et al., 2017; Kim et al., 2019; Hoffmann et al., 2026), which are too few for a verdict. Two of the five are photoemission values that their authors think 0.3 and 0.4 eV too small, and two more junctions were left out since laboratories disagree. Its mean error was 0.58 eV in a value, more than the measured values' mean size of 0.34 eV, and 0.43 eV in a change between two junctions, which beats predicting no change (0.73 eV) only through one of the five. Two barriers calculated as 1.1 eV were measured as 0.16 and 0.30 eV, and one calculated as −0.54 eV as 0.15 eV. HSE06, which hadn't been chosen beforehand, did better on the same five, with 0.37 eV in a value and 0.16 eV in a change. The barrier for electrons did worse than predicting no change, with a mean error of 1.2 eV on six junctions, whose values were derived from valence offsets and gaps, or from tunnelling fits that their authors call underestimates (Kim et al., 2017 and 2019; Cho et al., 2021). Alloys and the gaps are unchecked.", "properties": {"barrier for holes": {"bar": "missed, with too few cases, an error in a change of 0.43 eV, against a bar of 0.35 and 0.73 for predicting no change, and an error in a value of 0.58 eV, against a bar of 0.17", "least_change_taken_as_resolved": "0.75 eV"}}, "failed": {"barrier for electrons": "an error in a change of 0.83 eV, against a bar of 0.13 and 0.27 for predicting no change"}}, "warnings": "An alloy is one small ordered cell, the interfaces are undoped, and the atoms don't vibrate. Whether a layer could be grown, or would relax its strain, separate or take another structure, is untested. Each bulk layer keeps a centre of inversion, so a ferroelectric is calculated unpolarised. The superlattice's free planes can polarise. In five junctions with a titanate, barring their moves in the plane changed the r²SCAN line-up by up to 0.05 eV. Relaxed in the DFT code's r²SCAN, eleven alloys' lattice constants lay from 0.1% below to 0.8% above the interpolated ones, so an alloy's strains can be out by that much. Two B cations in equal amounts are in rock-salt order, whose gap may be far from a random alloy's. The layers share an AO plane at one interface and a BO₂ plane at the other, and the barriers are the mean of the two. Those planes leave no charge even where the cations' valences differ, so any electron gas is left out.", "definitions": "The barrier for electrons is the second layer's conduction edge less the first's, and that for holes is the first's valence edge less the second's. Of the four methods, the last is the result, and the only one that the check against measurements speaks of. The substrate only sets the lattice in the plane. Strain is positive under tension, against a lattice that in an alloy is interpolated linearly between calculated ones.", "barriers_from_the_first_layer_into_the_second_eV": {"r²SCAN": {"electrons": -1.887, "holes": 0.587}, "HSE06": {"electrons": -2.337, "holes": 0.659}, "dielectric-dependent hybrid": {"electrons": -2.234, "holes": 0.864}, "that hybrid with spin–orbit coupling": {"electrons": -2.235, "holes": 0.873}}, "calculated_alignment": "staggered (type II)", "layers": [{"material": "La₀.₅Y₀.₅ScO₃", "is_an_ordered_model_of_an_alloy": true, "strains_along_the_cell_vectors_in_the_plane_percent": [-1.06, -1.06], "principal_strains_in_the_plane_percent": [-1.06, -1.06], "strain_along_the_growth_percent": 1.24, "mean_bonds_A": {"Sc–O": 2.095}, "mean_B_O_B_angles_degrees": {"in the plane": 144.5, "across the plane": 143.5}, "electronic_permittivity_r2scan": 4.5, "share_of_exact_exchange": 0.222, "orbitals_of_the_edges_r2scan": {"valence": {"O 2p": 0.953, "La 5p": 0.012, "La 5d": 0.012, "Y 4d": 0.014}, "conduction": {"O 2p": 0.039, "Sc 3d": 0.686, "La 5d": 0.105, "La 4f": 0.149, "Y 4d": 0.02}}, "gap_eV": {"r²SCAN": 4.587, "HSE06": 5.889, "dielectric-dependent hybrid": 6.353, "that hybrid with spin–orbit coupling": 6.349}, "structure_before_relaxing_A": {"symbols": ["O", "O", "O", "O", "O", "O", "O", "O", "O", "O", "O", "O", "Sc", "Sc", "Sc", "Sc", "La", "Y", "La", "Y"], "cell": [[5.593, 0.0, 0.0], [0.0, 5.593, 0.0], [0.0, 0.0, 8.046351]], "positions": [[1.258425, 1.538075, -0.201147], [4.054925, 1.258425, 0.201147], [1.538075, 4.334575, -0.201147], [4.334575, 4.054925, 0.201147], [0.279666, 0.0, 2.011588], [2.516834, 2.7965, 2.011588], [1.258425, 1.538075, 4.224323], [4.054925, 1.258425, 3.822028], [1.538075, 4.334575, 4.224323], [4.334575, 4.054925, 3.822028], [-0.279666, 0.0, 6.034763], [3.076166, 2.7965, 6.034763], [0.0, 0.0, 0.0], [2.7965, 2.7965, 0.0], [0.0, 0.0, 4.023175], [2.7965, 2.7965, 4.023175], [2.7965, 0.0, 2.011588], [0.0, 2.7965, 2.011588], [2.7965, 0.0, 6.034763], [0.0, 2.7965, 6.034763]]}, "structure_after_relaxing_A": {"symbols": ["O", "O", "O", "O", "O", "O", "O", "O", "O", "O", "O", "O", "Sc", "Sc", "Sc", "Sc", "La", "Y", "La", "Y"], "cell": [[5.593, 0.0, 0.0], [0.0, 5.593, 0.0], [0.0, 0.0, 8.094293]], "positions": [[1.096376, 1.706751, 7.562499], [3.925728, 1.13082, 0.442895], [1.667272, 4.46218, 7.651398], [4.496624, 3.886249, 0.531794], [0.541424, 0.304251, 2.023573], [2.097524, 2.9437, 2.023573], [1.096376, 1.706751, 4.57894], [3.925728, 1.13082, 3.604252], [1.667272, 4.46218, 4.490041], [4.496624, 3.886249, 3.515352], [5.051576, -0.304251, 6.070719], [3.495476, 2.6493, 6.070719], [-0.0, 0.0, 0.0], [2.7965, 2.7965, 0.0], [-0.0, 0.0, 4.047146], [2.7965, 2.7965, 4.047146], [2.851497, -0.253859, 2.023573], [-0.100186, 2.515196, 2.023573], [2.741503, 0.253859, 6.070719], [0.100186, 3.077804, 6.070719]]}}, {"material": "CaSnO₃", "is_an_ordered_model_of_an_alloy": false, "strains_along_the_cell_vectors_in_the_plane_percent": [0.0, 0.0], "principal_strains_in_the_plane_percent": [0.0, 0.0], "strain_along_the_growth_percent": -0.08, "mean_bonds_A": {"Sn–O": 2.063}, "mean_B_O_B_angles_degrees": {"in the plane": 147.4, "across the plane": 145.7}, "electronic_permittivity_r2scan": 3.93, "share_of_exact_exchange": 0.255, "orbitals_of_the_edges_r2scan": {"valence": {"O 2p": 0.989, "Ca 3p": 0.005}, "conduction": {"O 2s": 0.246, "O 2p": 0.224, "Sn 5s": 0.386, "Ca 3s": 0.007, "Ca 4s": 0.138}}, "gap_eV": {"r²SCAN": 3.287, "HSE06": 4.21, "dielectric-dependent hybrid": 4.982, "that hybrid with spin–orbit coupling": 4.986}, "structure_before_relaxing_A": {"symbols": ["O", "O", "O", "O", "O", "O", "O", "O", "O", "O", "O", "O", "Sn", "Sn", "Sn", "Sn", "Ca", "Ca", "Ca", "Ca"], "cell": [[5.593, 0.0, 0.0], [0.0, 5.593, 0.0], [0.0, 0.0, 7.909]], "positions": [[1.258425, 1.538075, -0.197742], [4.054925, 1.258425, 0.197742], [1.538075, 4.334575, -0.197742], [4.334575, 4.054925, 0.197742], [0.279625, 0.0, 1.97725], [2.516875, 2.7965, 1.97725], [1.258425, 1.538075, 4.152242], [4.054925, 1.258425, 3.756758], [1.538075, 4.334575, 4.152242], [4.334575, 4.054925, 3.756758], [-0.279625, 0.0, 5.93175], [3.076125, 2.7965, 5.93175], [0.0, 0.0, 0.0], [2.7965, 2.7965, 0.0], [0.0, 0.0, 3.9545], [2.7965, 2.7965, 3.9545], [2.7965, 0.0, 1.97725], [0.0, 2.7965, 1.97725], [2.7965, 0.0, 5.93175], [0.0, 2.7965, 5.93175]]}, "structure_after_relaxing_A": {"symbols": ["O", "O", "O", "O", "O", "O", "O", "O", "O", "O", "O", "O", "Sn", "Sn", "Sn", "Sn", "Ca", "Ca", "Ca", "Ca"], "cell": [[5.593, 0.0, 0.0], [0.0, 5.593, 0.0], [0.0, 0.0, 7.902447]], "positions": [[1.115917, 1.671458, 7.477641], [3.912417, 1.125042, 0.424807], [1.680583, 4.467958, 7.477641], [4.477083, 3.921542, 0.424807], [0.5728, 0.207609, 1.975612], [2.2237, 3.004109, 1.975612], [1.115917, 1.671458, 4.376031], [3.912417, 1.125042, 3.526417], [1.680583, 4.467958, 4.376031], [4.477083, 3.921542, 3.526417], [5.0202, -0.207609, 5.926836], [3.3693, 2.588891, 5.926836], [0.0, 0.0, 0.0], [2.7965, 2.7965, 0.0], [-0.0, 0.0, 3.951224], [2.7965, 2.7965, 3.951224], [2.860083, -0.270227, 1.975612], [-0.063583, 2.526273, 1.975612], [2.732917, 0.270227, 5.926836], [0.063583, 3.066727, 5.926836]]}}], "superlattice": {"thicknesses_A": {"CaSnO₃": 21.7, "La₀.₅Y₀.₅ScO₃": 26.3}, "atoms_held": [1, 3, 6, 8, 11, 14, 17, 20, 23, 26, 29, 31, 34, 36, 39, 42, 45, 48, 51, 53, 56, 59, 63, 66, 70, 73, 76, 79, 82, 85, 89, 92, 95, 98, 102, 105, 108, 111, 115, 118], "structure_before_relaxing_A": {"symbols": ["O", "O", "O", "O", "O", "O", "O", "O", "O", "O", "O", "O", "O", "O", "O", "O", "O", "O", "O", "O", "O", "O", "O", "O", "O", "O", "O", "O", "O", "O", "O", "O", "O", "Sn", "Sn", "Sn", "Sn", "Sn", "Sn", "Sn", "Sn", "Sn", "Sn", "Sn", "Ca", "Ca", "Ca", "Ca", "Ca", "Ca", "Ca", "Ca", "Ca", "Ca", "Ca", "O", "O", "O", "O", "O", "O", "O", "O", "O", "O", "O", "O", "O", "O", "O", "O", "O", "O", "O", "O", "O", "O", "O", "O", "O", "O", "O", "O", "O", "O", "O", "O", "O", "O", "O", "O", "O", "O", "O", "Sc", "Sc", "Sc", "Sc", "Sc", "Sc", "Sc", "Sc", "Sc", "Sc", "Sc", "Sc", "Sc", "La", "La", "La", "Y", "Y", "Y", "La", "La", "La", "La", "Y", "Y", "Y"], "cell": [[5.593, 0.0, 0.0], [0.0, 5.593, 0.0], [0.0, 0.0, 48.038182]], "positions": [[1.115917, 1.671458, 47.613375], [1.115917, 1.671458, 7.477641], [1.115917, 1.671458, 15.380088], [3.912417, 1.125042, 8.327254], [3.912417, 1.125042, 16.229701], [1.680583, 4.467958, 47.613375], [1.680583, 4.467958, 7.477641], [1.680583, 4.467958, 15.380088], [4.477083, 3.921542, 8.327254], [4.477083, 3.921542, 16.229701], [0.5728, 0.207609, 1.975612], [0.5728, 0.207609, 9.878059], [0.5728, 0.207609, 17.780506], [2.2237, 3.004109, 1.975612], [2.2237, 3.004109, 9.878059], [2.2237, 3.004109, 17.780506], [1.115917, 1.671458, 4.376031], [1.115917, 1.671458, 12.278478], [1.115917, 1.671458, 20.180925], [3.912417, 1.125042, 3.526417], [3.912417, 1.125042, 11.428864], [3.912417, 1.125042, 19.331311], [1.680583, 4.467958, 4.376031], [1.680583, 4.467958, 12.278478], [1.680583, 4.467958, 20.180925], [4.477083, 3.921542, 3.526417], [4.477083, 3.921542, 11.428864], [4.477083, 3.921542, 19.331311], [5.0202, 5.385391, 5.926836], [5.0202, 5.385391, 13.829283], [3.3693, 2.588891, 5.926836], [3.3693, 2.588891, 13.829283], [3.3693, 2.588891, 21.73173], [-0.0, -0.0, -0.0], [-0.0, -0.0, 7.902447], [-0.0, -0.0, 15.804894], [2.7965, 2.7965, 7.902447], [2.7965, 2.7965, 15.804894], [-0.0, -0.0, 3.951224], [-0.0, -0.0, 11.853671], [-0.0, -0.0, 19.756118], [2.7965, 2.7965, 3.951224], [2.7965, 2.7965, 11.853671], [2.7965, 2.7965, 19.756118], [2.860083, 5.322773, 1.975612], [2.860083, 5.322773, 9.878059], [2.860083, 5.322773, 17.780506], [5.529417, 2.526273, 1.975612], [5.529417, 2.526273, 9.878059], [5.529417, 2.526273, 17.780506], [2.732917, 0.270227, 5.926836], [2.732917, 0.270227, 13.829283], [0.063583, 3.066727, 5.926836], [0.063583, 3.066727, 13.829283], [0.063583, 3.066727, 21.73173], [1.096376, 1.706751, 23.223509], [1.096376, 1.706751, 31.317802], [1.096376, 1.706751, 39.412095], [3.925728, 1.13082, 24.198198], [3.925728, 1.13082, 32.292491], [3.925728, 1.13082, 40.386784], [3.925728, 1.13082, 0.442895], [1.667272, 4.46218, 23.312408], [1.667272, 4.46218, 31.406701], [1.667272, 4.46218, 39.500994], [4.496624, 3.886249, 24.287097], [4.496624, 3.886249, 32.38139], [4.496624, 3.886249, 40.475683], [4.496624, 3.886249, 0.531794], [0.541424, 0.304251, 25.778876], [0.541424, 0.304251, 33.873169], [0.541424, 0.304251, 41.967462], [2.097524, 2.9437, 25.778876], [2.097524, 2.9437, 33.873169], [2.097524, 2.9437, 41.967462], [1.096376, 1.706751, 28.334243], [1.096376, 1.706751, 36.428536], [1.096376, 1.706751, 44.522829], [3.925728, 1.13082, 27.359555], [3.925728, 1.13082, 35.453848], [3.925728, 1.13082, 43.548141], [1.667272, 4.46218, 28.245344], [1.667272, 4.46218, 36.339637], [1.667272, 4.46218, 44.43393], [4.496624, 3.886249, 27.270655], [4.496624, 3.886249, 35.364948], [4.496624, 3.886249, 43.459241], [5.051576, 5.288749, 21.731729], [5.051576, 5.288749, 29.826022], [5.051576, 5.288749, 37.920315], [5.051576, 5.288749, 46.014608], [3.495476, 2.6493, 29.826022], [3.495476, 2.6493, 37.920315], [3.495476, 2.6493, 46.014608], [-0.0, -0.0, 23.755303], [-0.0, -0.0, 31.849596], [-0.0, -0.0, 39.943889], [2.7965, 2.7965, 23.755303], [2.7965, 2.7965, 31.849596], [2.7965, 2.7965, 39.943889], [2.7965, 2.7965, 0.0], [-0.0, -0.0, 27.802449], [-0.0, -0.0, 35.896742], [-0.0, -0.0, 43.991035], [2.7965, 2.7965, 27.802449], [2.7965, 2.7965, 35.896742], [2.7965, 2.7965, 43.991035], [2.851497, 5.339141, 25.778876], [2.851497, 5.339141, 33.873169], [2.851497, 5.339141, 41.967462], [5.492814, 2.515196, 25.778876], [5.492814, 2.515196, 33.873169], [5.492814, 2.515196, 41.967462], [2.741503, 0.253859, 21.731729], [2.741503, 0.253859, 29.826022], [2.741503, 0.253859, 37.920315], [2.741503, 0.253859, 46.014608], [0.100186, 3.077804, 29.826022], [0.100186, 3.077804, 37.920315], [0.100186, 3.077804, 46.014608]]}, "structure_after_relaxing_A": {"symbols": ["O", "O", "O", "O", "O", "O", "O", "O", "O", "O", "O", "O", "O", "O", "O", "O", "O", "O", "O", "O", "O", "O", "O", "O", "O", "O", "O", "O", "O", "O", "O", "O", "O", "Sn", "Sn", "Sn", "Sn", "Sn", "Sn", "Sn", "Sn", "Sn", "Sn", "Sn", "Ca", "Ca", "Ca", "Ca", "Ca", "Ca", "Ca", "Ca", "Ca", "Ca", "Ca", "O", "O", "O", "O", "O", "O", "O", "O", "O", "O", "O", "O", "O", "O", "O", "O", "O", "O", "O", "O", "O", "O", "O", "O", "O", "O", "O", "O", "O", "O", "O", "O", "O", "O", "O", "O", "O", "O", "O", "Sc", "Sc", "Sc", "Sc", "Sc", "Sc", "Sc", "Sc", "Sc", "Sc", "Sc", "Sc", "Sc", "La", "La", "La", "Y", "Y", "Y", "La", "La", "La", "La", "Y", "Y", "Y"], "cell": [[5.593, 0.0, 0.0], [0.0, 5.593, 0.0], [0.0, 0.0, 48.038182]], "positions": [[1.066038, 1.632886, 47.518171], [1.115917, 1.671458, 7.477641], [1.11551, 1.671792, 15.374041], [3.912417, 1.125042, 8.327254], [3.915223, 1.127304, 16.227712], [1.578393, 4.374301, 47.529091], [1.680583, 4.467958, 7.477641], [1.685261, 4.472908, 15.38688], [4.477083, 3.921542, 8.327254], [4.478473, 3.91977, 16.21231], [0.592738, 0.217459, 1.96947], [0.5728, 0.207609, 9.878059], [0.57333, 0.219882, 17.773397], [2.244231, 3.001228, 1.99844], [2.2237, 3.004109, 9.878059], [2.211463, 2.992311, 17.768502], [1.125, 1.670605, 4.392236], [1.115917, 1.671458, 12.278478], [1.116938, 1.664168, 20.204885], [3.934209, 1.134578, 3.518536], [3.912417, 1.125042, 11.428864], [3.895961, 1.1135, 19.3301], [1.68971, 4.479788, 4.388243], [1.680583, 4.467958, 12.278478], [1.66798, 4.462678, 20.132898], [4.489697, 3.932999, 3.519627], [4.477083, 3.921542, 11.428864], [4.44182, 3.946213, 19.253691], [5.019259, 5.385745, 5.930379], [5.0202, 5.385391, 13.829283], [3.374834, 2.591716, 5.926386], [3.3693, 2.588891, 13.829283], [3.3491, 2.684447, 21.710829], [-0.024992, -0.031813, 0.018317], [0.0, 0.0, 7.902447], [-0.000466, 0.001346, 15.798796], [2.7965, 2.7965, 7.902447], [2.795581, 2.794471, 15.79762], [0.011476, 0.007764, 3.957155], [0.0, 0.0, 11.853671], [-0.015754, -0.012629, 19.734846], [2.800825, 2.799776, 3.948935], [2.7965, 2.7965, 11.853671], [2.800976, 2.797784, 19.736248], [2.871691, 5.304772, 2.011978], [2.860083, 5.322773, 9.878059], [2.856048, 5.314497, 17.753951], [5.561637, 2.544057, 1.977293], [5.529417, 2.526273, 9.878059], [5.526072, 2.530148, 17.760535], [2.736134, 0.275184, 5.93286], [2.732917, 0.270227, 13.829283], [0.067405, 3.070939, 5.925648], [0.063583, 3.066727, 13.829283], [0.059142, 3.024894, 21.869806], [1.153294, 1.656956, 23.329075], [1.096376, 1.706751, 31.317802], [1.094965, 1.704381, 39.409809], [3.945369, 1.13253, 24.174412], [3.925728, 1.13082, 32.292491], [3.924801, 1.130464, 40.387808], [3.849481, 1.003546, 0.344003], [1.736346, 4.513369, 23.438937], [1.667272, 4.46218, 31.406701], [1.664816, 4.460763, 39.502051], [4.515238, 3.877417, 24.286398], [4.496624, 3.886249, 32.38139], [4.49188, 3.886992, 40.481545], [4.526403, 3.848781, 0.358731], [0.530194, 0.297221, 25.810155], [0.541424, 0.304251, 33.873169], [0.536803, 0.3032, 41.965044], [2.111063, 2.938226, 25.807714], [2.097524, 2.9437, 33.873169], [2.091402, 2.93416, 41.96305], [1.100323, 1.706401, 28.344295], [1.096376, 1.706751, 36.428536], [1.08183, 1.702162, 44.528044], [3.925859, 1.131967, 27.37345], [3.925728, 1.13082, 35.453848], [3.919184, 1.121548, 43.54551], [1.666275, 4.460799, 28.258868], [1.667272, 4.46218, 36.339637], [1.671598, 4.467496, 44.399768], [4.500936, 3.885632, 27.280694], [4.496624, 3.886249, 35.364948], [4.494663, 3.877617, 43.476818], [5.101241, 5.37347, 21.721388], [5.049004, 5.288868, 29.835843], [5.051576, 5.288749, 37.920315], [5.065191, 5.304925, 46.012395], [3.499623, 2.650961, 29.835583], [3.495476, 2.6493, 37.920315], [3.457899, 2.628074, 46.003821], [0.025047, -0.008334, 23.798101], [0.0, 0.0, 31.849596], [-0.002822, -7e-06, 39.94032], [2.776939, 2.796094, 23.799946], [2.7965, 2.7965, 31.849596], [2.793355, 2.793326, 39.942776], [2.821301, 2.766096, 0.03647], [-0.00127, 0.000873, 27.818398], [0.0, 0.0, 35.896742], [0.002604, -0.004389, 43.972295], [2.804747, 2.800362, 27.818289], [2.7965, 2.7965, 35.896742], [2.780902, 2.78469, 43.990816], [2.852082, 5.3473, 25.784629], [2.851497, 5.339141, 33.873169], [2.847162, 5.330685, 41.966178], [5.505536, 2.514503, 25.789741], [5.492814, 2.515196, 33.873169], [5.48496, 2.513963, 41.969391], [2.737896, 0.244414, 21.831229], [2.741823, 0.256452, 29.830178], [2.741503, 0.253859, 37.920315], [2.729045, 0.232901, 46.010029], [0.103856, 3.079806, 29.82903], [0.100186, 3.077804, 37.920315], [0.062962, 3.056491, 46.026842]]}}, "run_times": ["r²SCAN relaxation of a strained layer in the DFT code, 4 runs (20 atoms): 35 to 49 s each on 16 vCPUs (AMD EPYC, Intel Xeon).", "r²SCAN bands and permittivity of a strained layer in the DFT code, 2 runs (20 atoms): 66 to 80 s each on 16 vCPUs (AMD EPYC).", "r²SCAN, HSE06, dielectric-dependent hybrid and spin–orbit levels of a strained layer in the DFT code, 2 runs (20 atoms): 88 to 211 s each on 16 vCPUs (AMD EPYC).", "r²SCAN relaxation of the superlattice (120 atoms): 169 s on 16 vCPUs (AMD EPYC)."]}